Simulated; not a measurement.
{"formula": "Mg3HgS4", "space_group": "Pmn2_1", "property": "second-order optical susceptibility", "method": {"name": "r²SCAN perturbation theory to third order, for the electrons at low frequency with the ions held", "program": "The DFT code, with our own scripts for the figures over directions", "known_error": "In our tests on 17 crystals with gaps over 1.5 eV in r²SCAN, a main entry was typically 15% from the one measured with infrared light and at worst 3 times it, in NaNO₂, and small entries were far rougher."}, "notes": ["The response has local fields but no excitons, and keeps r²SCAN's own gap, which is about 2.7 eV on its k-mesh, though a mesh can miss the band edges.", "d is half of χ⁽²⁾, in Voigt's notation with x, y and z along a, b and c. Symmetry, and Kleinman's at low frequency, gives the entries that aren't listed, and all change sign in the inverted crystal.", "A powder's d is Kurtz and Perry's root mean square over orientations, which ignores phase matching. The largest d is a size, without its sign.", "The tests that give the known error had no compound of Hg.", "The values leave out spin–orbit coupling.", "The remaining notes are on the crystal's structure and ground state.", "The gap in r²SCAN is typically 20 to 30% too narrow, by our tests."], "structure": {"cell": {"a": 8.114, "b": 7.025, "c": 6.585}, "sites": [["Mg", "2a", 0, 0.1684, 0], ["Mg", "4b", 0.2501, 0.6662, 0.0005], ["Hg", "2a", 0, 0.8333, 0.4975], ["S", "2a", 0, 0.1791, 0.6277], ["S", "2a", 0, 0.8351, 0.1064], ["S", "4b", 0.2413, 0.3389, 0.1282]], "relaxed_in": "r²SCAN", "starting_structure": "a calculated one from the Alexandria database"}, "values": {"powder_d_pm_per_V": 4.45, "largest_d_with_pump_and_harmonic_polarised_alike_pm_per_V": 8.48, "light_polarised_for_that_d": "along c", "d_pm_per_V": {"d33": -8.48, "d31": 4.17, "d32": 3.76}, "refractive_indices_for_light_polarised": {"along a": 2.131, "along b": 2.108, "along c": 2.137}, "miller_ratio_pm_per_V": 0.102}, "ground_state": {"method": "r²SCAN", "program": "dft", "energy_above_hull_meV_per_atom": 29, "magnetic_order": "none"}, "notes_on_the_results": {"notes": ["Miller's ratio is the powder's d over the cube of the mean linear susceptibility. The run bounds its own numerical error at 0.01 pm/V in an entry of d."]}, "run_times": {"this_property": ["r²SCAN DFPT Raman tensors and χ⁽²⁾ with their ground state (16 atoms, 48 k-points, 100-point k-mesh for the density and further k-points of its own for the field's response): 2.7 min on 16 vCPUs (AMD EPYC)."]}}